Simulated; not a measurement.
{"formula": "K2TlCeCl6", "space_group": "P2_1/c", "property": "relaxed structure and formation energy", "method": {"name": "r²SCAN+U (U = 1 eV on Ce)", "program": "dft", "known_error": "On oxides and halides of Ce and uranium in our tests, it missed measured formation enthalpies by 0.04 eV per atom on average."}, "notes": ["A learned potential took the relaxation's first steps, and DFT finished it. No distortion of lower symmetry was looked for, except any that an order of spins or orbitals brings, so the crystal may be unstable against one.", "The values with spin–orbit coupling rest on a further run, with no atom moved and the spins started along c. All the others leave it out.", "The hull is built from a list of measured and predicted phases of these elements, in the same method. Most of those were relaxed by a learned potential and then loosely by DFT, which in a few left the potential's cell as it was.", "The energies of the metals with a U, and of O₂, F₂ and Cl₂, each have a shift that is fitted to measured formation enthalpies.", "A label such as Cl1 counts that element's sites, in the structure's order.", "The formation energy is relative to bcc K, hcp Tl, Ce's fitted energy and Cl₂'s fitted energy.", "Our list of phases has no other structure of this formula, so none was compared.", "The electrons with a U may settle in several states, and this is the lowest that a search found in this cell. The moment on Ce is the spin alone, without the orbital moment, which opposes the spin and is usually larger.", "The formation energy isn't corrected for spin–orbit coupling.", "In our tests on UO₂, CeO₂ and CeF₃, the gap in r²SCAN+U was about 1 to 3 eV too narrow (against the measured gaps in Chen and Kaltsoyannis, J. Phys. Chem. C 126, 11426, 2022; Lukens et al., Chemical Science, 2023; and Itoh et al., Journal of Luminescence, 2009).", "r²SCAN+U can choose the wrong magnetic order, or give one to a crystal that really has none."], "caution": "Some of these results are doubtful; see the notes after them.", "structure": {"cell": {"a": 7.524, "b": 8.154, "c": 12.746, "beta": 122.44}, "sites": [["K", "4e", 0.2043, 0.0799, 0.7368], ["Tl", "2a", 0, 0, 0], ["Ce", "2d", 0.5, 0, 0.5], ["Cl", "4e", 0.1443, 0.1723, 0.444], ["Cl", "4e", 0.2487, 0.7207, 0.4114], ["Cl", "4e", 0.4144, 0.0748, 0.2655]], "relaxed_in": "r²SCAN+U (U = 1 eV on Ce)", "before_relaxation": {"source": "a calculated one from the Alexandria database", "space_group": "P2_1/c", "cell": {"a": 7.64, "b": 8.145, "c": 13.306, "beta": 123.81}, "sites": [["K", "4e", 0.2138, 0.0757, 0.7436], ["Tl", "2a", 0, 0, 0], ["Ce", "2d", 0.5, 0, 0.5], ["Cl", "4e", 0.1449, 0.1774, 0.4361], ["Cl", "4e", 0.251, 0.7193, 0.4173], ["Cl", "4e", 0.4116, 0.0658, 0.2713]]}}, "values": {"formation_energy_eV_per_atom": -2.215, "energy_above_hull_meV_per_atom": 34, "band_gap_eV": 2.15, "gap_is_direct": true, "least_direct_gap_eV": 2.15, "density_g_per_cm3": 3.2, "volume_Å3_per_atom": 33.0, "magnetic_order": "ferromagnetic", "kind_of_order_is_decided_in_this_method": false, "net_moment_μB_per_formula_unit": 1.0, "band_gap_with_spin_orbit_eV": 2.06, "dimensions_of_bonding": 3, "is_polar": false, "nearest_neighbours_Å": {"Ce–Cl": 2.76, "Tl–Cl": 3.11, "K–Cl": 3.15}, "neighbours": {"K": "7 Cl at 3.15 to 3.59 Å [1 more Cl at 4.31 Å]", "Tl": "6 Cl (2 at 3.11, 2 at 3.20 and 2 at 3.21 Å) [TlCl₆ octahedron, angles 79 to 101°]", "Ce": "6 Cl (2 at 2.76, 2 at 2.77 and 2 at 2.78 Å) [CeCl₆ octahedron]", "Cl1": "1 Ce at 2.76 Å, 1 Tl at 3.11 Å and 3 K (1 at 3.15, 1 at 3.54 and 1 at 3.59 Å)", "Cl2": "1 Ce at 2.78 Å, 2 K at 3.21 and 3.30 Å and 1 Tl at 3.21 Å", "Cl3": "1 Ce at 2.77 Å, 2 K at 3.15 Å and 1 Tl at 3.20 Å"}, "lowest_mixture_of_other_formulas": [{"formula": "K2CeCl5", "space_group": "Pnma", "share_of_atoms": 0.8, "formation_energy_eV_per_atom": -2.52, "structure_is_from": "the Materials Project"}, {"formula": "TlCl", "space_group": "Cmcm", "share_of_atoms": 0.2, "formation_energy_eV_per_atom": -1.166, "structure_is_from": "the Materials Project"}], "energy_above_that_mixture_meV_per_atom": 34}, "notes_on_the_results": {"notes": ["Through its 6 Cl, Tl shares corners with 6 Ce. Through its 6 Cl, Ce shares corners with 6 Tl. That count leaves out K.", "The magnetic order is undecided, since the lowest states are too close to rank with confidence. The spins lie 7.5 Å or more apart and hardly couple, so they would be paramagnetic at all but the lowest temperatures.", "Occupations of the f shells' natural orbitals, out of 1 for each spin, with U = 1 eV on Ce: Ce, majority 1.00, 0.03 × 3, 0.01 × 3 and minority 0.02 × 3, 0.01 × 3, 0.00.", "The band gap is direct, at the zone-boundary point k = (0.5, 0.5, −0.5). Both edges of the gap belong to the majority spin. The valence bands are as high at Γ, to within 0.01 eV. Here k is in the reciprocal axes of the conventional cell."]}, "run_times": {"relaxation_and_ground_state": ["The learned potential PET-MAD, first guess at the structure, which DFT may not use (20 atoms): 14 s on 4 vCPUs (AMD EPYC).", "r²SCAN+U single point, 9 runs (20 atoms): from 41 s (12 k-points, spin-polarised, light settings) to 2.2 min (18 k-points, spin-polarised) on 4 vCPUs (Intel Xeon), summing to 11 min.", "r²SCAN+U single point, 5 runs (spin-polarised, light settings): from 22 s (20 atoms, 12 k-points) to 74 s (40 atoms, 9 k-points) on 16 vCPUs (Intel Xeon), summing to 3.6 min.", "r²SCAN+U search for the lowest filling of the orbitals, 2 runs (20 atoms, 4 k-points, spin-polarised, light settings): 74 s to 4.0 min each on 4 vCPUs (Intel Xeon).", "r²SCAN+U relaxation, 3 runs (20 atoms, spin-polarised): from 93 s (60 k-points, 2 steps) to 4.4 min (18 k-points, 11 steps) on 16 vCPUs, summing to 9.0 min.", "r²SCAN+U single point with band energies, 3 runs (20 atoms, spin-polarised): from 39 s (12 k-points, bands at 14 k-points) to 2.3 min (60 k-points, bands at 70 k-points) on 16 vCPUs (Intel Xeon), summing to 4.5 min.", "r²SCAN+U+SOC single point with band energies (20 atoms, 12 k-points, bands at 14 k-points): 2.9 min on 16 vCPUs (Intel Xeon).", "Together these used 6.4 vCPU-hours."]}}